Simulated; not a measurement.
{"formula": "TbCu(SO4)(OH)3", "space_group": "Pnma", "property": "dielectric response", "method": {"name": "r²SCAN finite displacements for the vibrations and the Born charges, by forces and Berry phases, and HSE06 perturbation theory for the electronic permittivity, at 0 K, in its magnetic order", "program": "our DFT code", "known_error": "In our tests of this method on magnetic insulators in which HSE06 gave a value, most of them with a U, the electronic permittivity was typically 5% from the measured one (12 crystals, whose mean errors reached 10%), and the static one typically 7% (15, many measured at room temperature, whose mean errors reached 21%), but no tested crystal was molecular or hydrogen-bonded or had 4f in the core."}, "notes": ["Perturbation theory here doesn't take r²SCAN with spin, so the electronic permittivity is HSE06's, on the same structure.", "Harmonic stretches of bonds to H lie several per cent above the real ones.", "Any group that turns in the real crystal, and would add to the static permittivity, is held here in one orientation.", "The indices and the reflectance, at normal incidence, hold well below the gap and above the vibrations, and the polarisability is by Clausius and Mossotti's relation. A single permittivity is a mean over directions, and the single index and the reflectance follow from the mean electronic permittivity. The principal indices are listed lowest first, and the birefringence is their spread.", "Tensors have x along a and y in the plane of a and b, and a Born tensor is that of the atom at its site's listed position, with a row for each direction of the field. An element's sites are numbered in the structure's order.", "The listed frequencies are harmonic, at Γ and transverse, with each degenerate set given once. Stability away from Γ wasn't calculated.", "The remaining notes are on the crystal's structure and ground state.", "Tb is calculated as trivalent, with its 4f electrons held in the core, so their moment and levels are left out. Its PAW file is pslibrary's, regenerated with an added f projector that was set by agreement with VASP.", "Tb's filled 4f level can really lie above the anions' bands, and narrow the gap greatly.", "r²SCAN can choose the wrong magnetic order, or give one to a crystal that really has none."], "caution": "The crystal's structure or ground state is in some doubt; see the notes after the results.", "structure": {"cell": {"a": 14.09, "b": 6.174, "c": 6.322}, "sites": [["Tb", "4c", 0.081, 0.25, 0.4356], ["Cu", "4a", 0, 0, 0], ["H", "4c", 0.1325, 0.25, -0.0414], ["H", "8d", 0.1012, 0.5719, 0.719], ["S", "4c", 0.3064, 0.25, 0.7312], ["O", "4c", 0.0801, 0.25, 0.0591], ["O", "4c", 0.2021, 0.25, 0.6988], ["O", "4c", 0.3575, 0.25, 0.5284], ["O", "8d", 0.0383, 0.512, 0.6999], ["O", "8d", 0.169, 0.5556, 0.3569]], "relaxed_in": "r²SCAN", "starting_structure": "a measured one from the Crystallography Open Database"}, "values": {"static_permittivity": 7.69, "electronic_permittivity": 2.8, "ionic_permittivity": 4.89, "refractive_index": 1.67, "principal_refractive_indices": [1.646, 1.686, 1.691], "birefringence": 0.045, "reflectance_below_the_gap": 0.064, "electronic_polarisability_Å3_per_formula_unit": 12.3, "static_permittivity_tensor": [[7.04, 0, 0], [0, 7.83, 0], [0, 0, 8.21]], "electronic_permittivity_tensor": [[2.71, 0, 0], [0, 2.84, 0], [0, 0, 2.86]], "born_charges_e": [{"site": "Tb", "mean": 3.96, "tensor": [[3.47, 0, 0.42], [0, 4.29, 0], [0.2, 0, 4.13]]}, {"site": "Cu", "mean": 1.79, "tensor": [[1.55, 0.06, -0.11], [0.37, 1.91, 0.13], [0.01, 0.09, 1.92]]}, {"site": "H1", "mean": 0.52, "tensor": [[0.69, 0, -0.47], [0, 0.26, 0], [-0.31, 0, 0.6]]}, {"site": "H2", "mean": 0.41, "tensor": [[0.37, -0.08, 0], [-0.06, 0.4, 0.03], [-0.03, 0.05, 0.46]]}, {"site": "S", "mean": 4.06, "tensor": [[4.5, 0, 0.04], [0, 4.05, 0], [0.12, 0, 3.64]]}, {"site": "O1", "mean": -1.32, "tensor": [[-1.17, 0, 0.08], [0, -1.47, 0], [0, 0, -1.3]]}, {"site": "O2", "mean": -1.84, "tensor": [[-3.18, 0, -0.34], [0, -0.98, 0], [-0.44, 0, -1.38]]}, {"site": "O3", "mean": -1.58, "tensor": [[-1.68, 0, 0.72], [0, -1.18, 0], [0.71, 0, -1.89]]}, {"site": "O4", "mean": -1.45, "tensor": [[-1.14, 0.36, 0.12], [0.32, -1.34, -0.13], [0.1, -0.2, -1.88]]}, {"site": "O5", "mean": -1.76, "tensor": [[-1.33, -0.62, 0.29], [-0.65, -2.51, 0.81], [0.34, 0.76, -1.44]]}], "infrared_active_frequencies_cm-1": [53, 71, 89, 90, 95, 109, 121, 127, 128, 144, 147, 154, 178, 186, 187, 197, 199, 201, 220, 225, 265, 334, 337, 342, 385, 388, 403, 407, 433, 437, 445, 456, 481, 490, 490, 493, 500, 601, 601, 602, 614, 616, 618, 792, 796, 813, 872, 875, 886, 890, 962, 1023, 1029, 1090, 1092, 1136, 1150, 1160, 3547, 3550, 3720, 3732, 3736], "permittivity_that_each_adds": [0.03, 0.09, 0.0, 0.29, 0.0, 0.02, 0.18, 0.57, 0.37, 0.13, 0.04, 0.58, 0.13, 0.02, 0.13, 0.35, 0.23, 0.02, 0.0, 0.16, 0.23, 0.06, 0.03, 0.07, 0.0, 0.01, 0.01, 0.1, 0.01, 0.01, 0.0, 0.01, 0.07, 0.01, 0.01, 0.03, 0.06, 0.02, 0.01, 0.14, 0.03, 0.04, 0.01, 0.07, 0.02, 0.0, 0.07, 0.02, 0.02, 0.0, 0.01, 0.0, 0.0, 0.03, 0.14, 0.13, 0.04, 0.0, 0.01, 0.0, 0.0, 0.0, 0.0], "other_optical_frequencies_cm-1": [30, 50, 73, 82, 90, 93, 99, 106, 112, 115, 129, 132, 132, 137, 141, 143, 147, 149, 165, 178, 193, 197, 203, 206, 230, 231, 232, 268, 304, 305, 329, 329, 335, 343, 343, 357, 359, 373, 373, 424, 432, 438, 438, 440, 445, 447, 457, 494, 494, 494, 505, 507, 599, 600, 602, 603, 604, 611, 615, 615, 616, 623, 786, 795, 795, 796, 813, 862, 864, 879, 897, 949, 949, 961, 1024, 1029, 1089, 1094, 1106, 1109, 1151, 1162, 1216, 3552, 3562, 3720, 3721, 3721, 3735, 3736], "highest_polar_longitudinal_frequency_cm-1": 3737}, "ground_state": {"method": "r²SCAN", "program": "our DFT code", "energy_above_hull_meV_per_atom": 2, "magnetic_order_without_4f_moments": "ferromagnetic", "kind_of_order_is_decided_in_this_method": false}, "notes_on_the_results": {"notes": ["Of the 4.89 that the ions add to the mean permittivity, 0.58 comes from the vibration at 154 cm⁻¹ (kinetic energy 57% O, 21% S and 18% Cu) and 0.57 from that at 127 cm⁻¹ (48% O, 22% Cu, 15% S and 15% Tb). The lowest vibration that adds 0.1 or more is at 90 cm⁻¹ (55% Cu and 31% O), and adds 0.29. The polar vibrations' mean frequency, weighted by what each adds and taken over inverse squares, is 158 cm⁻¹. That leaves out those under 71 cm⁻¹, which together add only 0.03.", "The lowest optical vibration's kinetic energy is 68% O and 16% Tb, and the highest one's 94% H.", "The structure's symmetry forbids piezoelectricity.", "For comparison, the crystal was relaxed again and calculated wholly in PBEsol, with a U of 7 eV on Cu. Its volume there is 1.0% smaller. Its gap on the k-mesh is then 2.04 eV. That gives a mean electronic permittivity of 3.19 and a static one of 8.76, with the lowest vibration at 32 cm⁻¹. That relaxation, and any run in PBEsol with phonons or Berry phases, count in this record's times, but not in its values.", "The remaining notes are on the crystal's structure and ground state.", "The magnetic order is undecided, since the lowest states are too close to rank with confidence.", "Without a U, the gap in r²SCAN of a compound with moments on an open d shell can be several times too narrow."]}, "run_times": {"this_property": ["Our DFT code, r²SCAN finite-difference Γ-point phonons with their ground state (52 atoms, 36 k-points, spin-polarised): 73 min on 16 vCPUs (Intel Xeon).", "Our DFT code, r²SCAN single point with Berry-phase polarisation, 46 runs (52 atoms, 50 k-points, spin-polarised): 28 s to 5.9 min each on 16 vCPUs, summing to 91 min.", "Our DFT code, HSE06 single point (52 atoms, 8 k-points, spin-polarised): 5.7 min on 16 vCPUs (Intel Xeon).", "Our DFT code, HSE06 DFPT permittivity and Born charges with their ground state (52 atoms, 8 k-points, spin-polarised): 15 min on 32 vCPUs (AMD EPYC).", "Our DFT code, PBEsol+U single point, 2 runs (52 atoms, 18 k-points, spin-polarised): 39 s to 2.5 min each on 4 vCPUs.", "Our DFT code, PBEsol+U single point (52 atoms, 72 k-points, spin-polarised): 78 s on 16 vCPUs (Intel Xeon).", "Our DFT code, PBEsol+U search for the lowest filling of the orbitals (52 atoms, 9 k-points, spin-polarised, light settings): 2.4 min on 4 vCPUs (Intel Xeon).", "Our DFT code, PBEsol+U relaxation (52 atoms, 18 k-points, spin-polarised, 9 steps): 6.0 min on 16 vCPUs (Intel Xeon).", "Our DFT code, PBEsol+U single point with band energies, 3 runs (52 atoms, 72 k-points, spin-polarised): from 80 s (bands at 49 k-points) to 2.6 min (bands at 16 k-points) on 16 vCPUs, summing to 6.2 min.", "Our DFT code, PBEsol+U DFPT Γ-point phonons, permittivity and Born charges with their ground state (52 atoms, 36 k-points, 144-point k-mesh for the field's response in a reduced basis, spin-polarised): 63 min on 32 vCPUs (Intel Xeon).", "Together these used 91 vCPU-hours."]}}